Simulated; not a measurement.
{"formula": "Ca2Zn5Si3", "space_group": "P-4m2", "property": "optical response and colour of a metal", "method": {"name": "r²SCAN", "program": "dft", "known_error": "In our tests on 21 metals, its reflectance near 633 nm missed the measured one by 4 percentage points in the median, but by 19 to 28 in copper, TiN and AuAl₂, and in an earlier test by 38 in VN."}, "notes": ["The spectrum is that of independent particles, without local fields or spin–orbit coupling. The free electrons' damping isn't calculated, but taken as 0.1 eV. The transitions between bands are smeared by 0.1 eV, and their lifetimes, which would smooth peaks and dips, are left out.", "A reflectance is a flat surface's at normal incidence, and the colour is that of its mirror reflection in daylight. They and ε are means over polarisations. The film is free-standing and has that mean ε, and the sunlight is AM1.5G. The sphere is far smaller than the wavelength, and a value for a range is a mean over photon energy. The dip is the lowest clear local minimum from 390 to 750 nm, and its place is only rough.", "The lowest plasmon is taken as the first energy at which ε₁ rises through zero with an ε₂ under 2, or under 5 if that zero is sharp. The strongest peak of energy loss can lie far higher. Over 8 eV ε₁ often grazes zero, so the plasmon can be many eV wide, and another zero could have counted. Its energy hasn't been tested against measurement."], "caution": "The crystal's structure or ground state is in some doubt; see the notes after the results.", "values": {"unscreened_plasma_energy_of_free_electrons_eV": 5.05, "least_unscreened_plasma_energy_over_polarisations_eV": 2.3, "polarisation_of_plasmon_and_onset": "across c", "lowest_plasmon_eV": 13.75, "interband_onset_eV": null, "reflectance_percent": {"450 nm": 63, "550 nm": 60, "633 nm": 59, "650 nm": 60}, "permittivity_at_633_nm": {"ε1": -0.98, "ε2": 24}, "dip_in_reflectance": {"wavelength_nm": 610, "reflectance_percent": 58}, "interband_ε2": {"0.5 eV": 36, "0.75 eV": 24, "1 eV": 22, "1.25 eV": 26, "1.5 eV": 26, "2 eV": 24, "3 eV": 15, "5 eV": 6.7}, "plasmonic_quality_−ε1/ε2_at_633_nm": 0.04, "colour_CIELAB": {"L*": 81, "a*": 1, "b*": -3, "C*": 3}, "sunlight_absorbed_by_an_opaque_piece_percent": 37, "daylight_through_a_10_nm_film_percent": 17, "width_of_hyperbolic_range_eV": 0.0, "absorption_of_a_small_sphere_in_water_um2_per_um3": {"400 to 700 nm": 12, "700 to 1350 nm": 4.5}, "mean_interband_ε2_from_800_to_2500_nm": 25}, "structure": {"cell": {"a": 4.162, "c": 10.487}, "sites": [["Ca", "2g", 0, 0.5, 0.252], ["Zn", "1a", 0, 0, 0], ["Zn", "1b", 0.5, 0.5, 0], ["Zn", "1c", 0.5, 0.5, 0.5], ["Zn", "2g", 0, 0.5, 0.8609], ["Si", "1d", 0, 0, 0.5], ["Si", "2g", 0, 0.5, 0.6293]], "relaxed_in": "r²SCAN", "starting_structure": "a calculated one from the Alexandria database"}, "ground_state": {"method": "r²SCAN", "program": "dft", "energy_above_hull_meV_per_atom": 119, "magnetic_order": "none"}, "notes_on_the_results": {"notes": ["The free electrons' plasma energy is 5.05 eV (6.0 across c and 2.3 along c). The plasmon is given for light polarised across c, where the crystal conducts best. With the transitions between bands, the lowest plasmon lies at 13.75 eV, where that polarisation's ε₁ rises through zero and ε₂, with the free electrons' part, is 0.36.", "Up to 8 eV, the mean ε₂ of the transitions between bands has a local peak of 28 at 1.7 eV. For light polarised across c, the ε₂ of the transitions between bands is already over 1 at 0.3 eV, the lowest energy that is looked at, so no onset is given. A clear window, in which it stays under 1 just above the plasmon, is looked for only where the plasmon lies under 5 eV.", "At 633 nm, by axis, ε is −5.4 + 20i across c and 7.8 + 32i along c.", "The absorption of a small sphere of it in water has no strong, clear peak between 0.5 and 5 eV, but rises to 75 μm² per μm³ by 5 eV. The sphere's plasmon needs ε₁ near −3.5 and a small ε₂.", "From 0.33 eV to 2.23 eV, ε₁ is negative for one polarisation and positive for another. But to count as hyperbolic it has to be larger in size than ε₂ in both, and no such range is 0.05 eV wide. Within that stretch it comes nearest at 1.02 eV, where ε is −22 + 24i across c and 24 + 26i along c.", "The remaining notes are on the crystal's structure and ground state.", "The crystal lies 119 meV per atom above another structure of this formula, one built by analogy with a form of Sr₂Zn₅Si₃, in space group P4mm."]}, "run_times": {"this_property": ["r²SCAN single point with independent-particle optics (10 atoms, 384 k-points, 192-point k-mesh for the optics, 111 bands, k·p interpolation between the k-points): 92 s on 4 vCPUs (Intel Xeon)."]}}